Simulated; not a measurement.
{"material": "amorphous GeSe₂", "nominal_atomic_percent": {"Ge": 33.33, "Se": 66.67}, "how_its_cells_were_made": "A learned potential (a NEP) cooled 6 melts of about 99 atoms (starting temperature 1200 K) at 0.7 K/ps, under 0.3 GPa, and another, PET-MAD, annealed them. VASP, in r²SCAN+rVV10 without spin, then relaxed each glass's atoms and volume at 0 K. The melts were cooled under a load, which was chosen to bring six trial glasses near their measured densities. So fast a quench leaves more disorder than a real glass has, and the composition may really crystallise or unmix.", "cells": 6, "density": {"method": "The volume that VASP's r²SCAN+rVV10 gave after the learned potential's quench.", "known_error": "It was about 4% under the measured density in 32 chalcogenide glasses and films.", "g_per_cm3": 4.14}, "thermal_conductivity": {"method": "Calculated by the harmonic theory of Allen and Feldman, in r²SCAN+rVV10 without spin, by our plane-wave PAW DFT code. That relaxed each cell's atoms again at its volume, to 0.003 eV/Å, and found its force constants by perturbation theory, at 300 eV and Γ. They were interpolated to 4×4×4 wavevectors, with the long-ranged forces of the Born charges. A mode's diffusivity sums its couplings to the others by the heat flux, and we gave that sum's delta function a Gaussian's standard deviation of 0.41 to 0.43 meV, which is four spacings of the lower half of the modes. The modes have Bose–Einstein statistics, and the structure is frozen at every temperature. Anharmonicity, the long free paths of sound waves, any electrons' heat and a film's interfaces are left out.", "known_error": "It usually reads low, and it failed its check on changes. For about 35 chalcogenide glasses and films at room temperature, it gave a median of about 0.75 of the measured value, and 0.6 to 1.15 for eight in ten. Most bulk selenides read about 0.7, as did Ge₂Sb₂Te₅, the best-measured film, while one laboratory's films and two Te-rich glasses mostly read high. It followed the changes among bulk Ge–Ga–Se glasses, but among like tellurides it did worse than assuming none. Other temperatures are unchecked, and many such glasses soften or crystallise below 600 K.", "numerical_tests": "In tests on about ten chalcogenide cells, another k-point moved the value at 300 K by up to 4%, and the recommended 500 eV by about 1% at most. Leaving out the Born charges' forces lowered it by 2 to 6%. VASP's force constants, with our own sum, gave 7% more in one cell. Twice the atoms moved GeSe₂'s by −1 ± 3%.", "at_300_k_w_per_m_k": 0.155, "its_standard_error_over_the_cells": 0.002, "by_cell_at_300_k_w_per_m_k": {"1": 0.148, "2": 0.154, "3": 0.16, "4": 0.158, "5": 0.154, "6": 0.158}, "thermal_diffusivity_at_300_k_mm2_per_s": 0.123, "by_temperature_w_per_m_k": {"100 K": 0.134, "150 K": 0.145, "200 K": 0.151, "250 K": 0.154, "300 K": 0.155, "400 K": 0.157, "500 K": 0.158, "600 K": 0.159}}, "minimum_thermal_conductivity": {"method": "Cahill and Pohl's formula, for comparison, with the speeds of sound from Voigt's averages of VASP's r²SCAN+rVV10 elastic constants. For those a learned potential proposed how the ions follow a strain.", "known_error": "It reads high. For about 35 chalcogenides, the value at 300 K was a median 1.3 times the measured one, and 1.1 to 2.1 for eight in ten. Such cells' Young's moduli average about 14% under the measured ones, so the speeds are probably a little low.", "longitudinal_and_transverse_speeds_km_per_s": [2.22, 1.22], "at_300_k_w_per_m_k": 0.26, "at_high_temperature_w_per_m_k": 0.26}, "thermodynamics": {"method": "Our harmonic sums over the same r²SCAN+rVV10 modes of our DFT code, at constant volume.", "known_error": "They weren't checked against measurements. They leave out anharmonicity, expansion, the glass transition and the configurational entropy.", "heat_capacity_j_per_g_k": {"100 K": 0.215, "150 K": 0.261, "200 K": 0.285, "250 K": 0.298, "300 K": 0.305, "400 K": 0.313, "500 K": 0.317, "600 K": 0.319}, "vibrational_entropy_at_300_k_j_per_k_and_mole_of_atoms": 39.6, "zero_point_energy_mev_per_atom": 28.9}, "vibrations": {"method": "Our sums over the same harmonic r²SCAN+rVV10 modes and Allen–Feldman diffusivities of our DFT code, with the cells pooled. A participation ratio is 1 where all atoms share a mode's energy equally.", "known_error": "They weren't checked against measurements. In four cells of various glasses, VASP's wavenumbers agreed within about 5 cm⁻¹ (root mean square). So small a cell describes the lowest band poorly, and overstates a localised mode's participation ratio.", "columns": ["per cent of the modes", "their mean diffusivity in mm²/s", "per cent of the conductivity at 300 K", "their mean participation ratio at Γ", "per cent of the infrared intensity at Γ, by the Born charges of every cell"], "by_wavenumber_per_cm": {"0 to 20": [2.5, 0.468, 10.0, 0.39, 0.0], "20 to 40": [7.6, 0.296, 19.5, 0.45, 0.3], "40 to 60": [9.2, 0.23, 18.2, 0.46, 0.7], "60 to 80": [10.9, 0.174, 16.2, 0.47, 1.4], "80 to 100": [10.5, 0.133, 12.0, 0.44, 2.7], "100 to 120": [7.7, 0.101, 6.6, 0.43, 2.5], "120 to 140": [4.9, 0.076, 3.1, 0.32, 1.4], "140 to 160": [3.0, 0.042, 1.0, 0.25, 2.0], "160 to 180": [1.2, 0.01, 0.1, 0.08, 1.7], "180 to 200": [5.4, 0.022, 1.0, 0.16, 4.2], "200 to 220": [5.7, 0.02, 0.9, 0.14, 5.4], "220 to 240": [3.6, 0.012, 0.3, 0.08, 10.7], "240 to 260": [5.9, 0.054, 2.4, 0.19, 30.2], "260 to 280": [6.1, 0.07, 3.2, 0.23, 15.6], "280 to 300": [7.2, 0.05, 2.7, 0.24, 9.4], "300 to 320": [7.3, 0.051, 2.7, 0.21, 10.2], "320 to 340": [1.4, 0.022, 0.2, 0.11, 1.4], "380 to 400": [0.1, 0.001, 0.0, 0.02, 0.1]}}, "dielectric_response": {"method": "Perturbation theory in r²SCAN+rVV10 by our DFT code, on one shifted k-point, with the ions' part from the harmonic modes at Γ. One soft mode can dominate that part in a cell, so these are medians over every cell.", "known_error": "These weren't checked against measurements, and defect levels in a quenched cell's gap can inflate them. In 99 chalcogenide cells the electronic constant was a median 6% above that of a method in VASP, and the static one 9%. In cell 5, the program warned that the k-points may be too few for this response.", "electronic_dielectric_constant": 6.14, "static_dielectric_constant": 8.7, "mean_born_charges_e": {"Ge": 2.36, "Se": -1.18}}, "run_times": ["melt and quench on a learned NEP in LAMMPS, and an anneal on PET-MAD-S 1.6, 6 runs (99 atoms): 643 to 1,059 s each on 4 vCPUs (AMD EPYC, Intel Xeon).", "r²SCAN+rVV10 relaxation, perturbation theory with a field and Allen–Feldman sums in our DFT code, 6 runs (99 atoms): 892 to 1,181 s each on 16 vCPUs (AMD EPYC)."]}